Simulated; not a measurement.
{"material": "amorphous Si₀.₆B₀.₄O₀.₇₂N₀.₇₂ on Ge", "family": "amorphous insulators on silicon, germanium and other cubic channels", "design": {"channel": "Ge", "host": "Si", "guest": "B", "share": 0.4, "nitrogen": 0.5}, "what": "one periodic stack of amorphous Si₀.₆B₀.₄O₀.₇₂N₀.₇₂ and Ge(001), with two interfaces", "formula": "B27Ge88N55O54Si40", "method": "A stack is periodic, with two abrupt interfaces on Ge(001), and has no native oxide, interlayer, hydrogen or fixed charge. The insulator has just enough extra anions to take the electrons of the faces' cut bonds. The insulator was melted and quenched between the faces by the learned potential PET-MAD, with every mass set to 25 u, under restraints that keep the channel whole, its back bonds free of anions, the anions apart and the film unpolarised. Then r²SCAN relaxed it for up to about eight steps at one k-point, with the channel's inner planes held, and lined up the two sides by the potentials at their atoms. The insulator's edges are medians over 6 cells of the glass alone, which PET-MAD quenched and r²SCAN relaxed. They are from PBE0 with 1/ε∞ of exact exchange, in one snapshot of PET-MAD's zero-point and 300 K vibrations. The channel's edges are HSE06's at r²SCAN's lattice, with the valence edge raised as spin–orbit coupling raises r²SCAN's. The code is our DFT code, but for the channel's lattice and spin–orbit shift and the glass's ε∞, which are VASP's.", "check_against_measurements": {"summary": "This method failed its check, against internal photoemission from one group on 12 channels and photoemission from seven groups on silicon. Between channels, a change in the insulator's conduction edge over the channel's valence edge was 0.68 eV off (root mean square), where 0.5 was allowed and predicting no change gives 0.70. A change of insulator was 0.69 eV off for electrons, against 0.64, and 0.87 for holes, against 0.92. Without silica, both were about twice as far off as predicting no change. Against internal photoemission, the conduction edges of insulators other than silica lay 0.5 eV too low on silicon, on average, and 0.5 eV too high on germanium. Barriers for holes were 0.7 eV too high on average, and Al₂O₃'s and HfO₂'s on silicon 0.9 to 2.3 eV too high. Nine of the alloy channels weren't compared, SiGe among them. The channel's gap, which the barrier for electrons subtracts, is unchecked, as are the density, the permittivity and the bonds.", "properties": {}}, "caveats": ["The potential feels no long-range field, and it sets where the ions near the interface end up, and so the interface's dipole. Melting eight pairs again in r²SCAN moved their mean barriers by up to 0.7 eV, and the standard errors leave that out.", "A stack has a gap if r²SCAN gives it over 0.3 eV at its one k-point. The others are averaged in, and the mean is unsound if they are the majority.", "By our own rule, a cell is partly crystallised if its cations' strongest Bragg peak is over half a perfect crystal's. Glassy ones have 0.15 to 0.4 of it, and some lie between.", "The hybrid's gaps of these glasses can miss those of real films by about 2 eV either way. Silica's is 9.9 eV against a measured 8.9 (Afanas'ev and Stesmans, 2000)."], "this_stack": {"electron_barrier_ev": null, "hole_barrier_ev": null, "r2scan_gap_at_one_k_point_ev": 0.038}, "mean_of_all_stacks": {"electron_barrier_ev": null, "hole_barrier_ev": null, "percent_with_a_gap": 10.0}, "partly_crystallised": false, "strongest_bragg_peak_of_the_cations": 0.178, "mean_atom_of_the_channel_faces": {"bonds_to_insulator_anions": 1.75, "bonds_to_insulator_cations": 0.125, "bonds_along_the_face": 0.0, "share_with_under_four_bonds": 0.312}, "largest_force_left_ev_angstrom": 0.455, "quench_ps": 13.8, "structure_from_learned_potential": {"lattice_angstrom": [[11.361, 0.0, 0.0], [0.0, 11.361, 0.0], [0.0, 0.0, 32.785]], "sites_fractional": [["Ge", 0.9951, 0.9877, 0.4324], ["Ge", 0.2909, 0.2616, 0.4291], ["Ge", 0.0076, 0.4724, 0.4409], ["Ge", 0.3132, 0.7745, 0.438], ["Ge", 0.5227, 0.0068, 0.4183], ["Ge", 0.6894, 0.1843, 0.4354], ["Ge", 0.5013, 0.4825, 0.4371], ["Ge", 0.7768, 0.795, 0.4357], ["Ge", 0.134, 0.3705, 0.3908], ["Ge", 0.3826, 0.1247, 0.3821], ["Ge", 0.1372, 0.8624, 0.3947], ["Ge", 0.3905, 0.6201, 0.3913], ["Ge", 0.6388, 0.3671, 0.3932], ["Ge", 0.874, 0.1311, 0.3929], ["Ge", 0.6466, 0.8756, 0.3818], ["Ge", 0.8897, 0.6279, 0.3989], ["Ge", 0.0023, 0.2508, 0.348], ["Ge", 0.2459, 0.9951, 0.3472], ["Ge", 0.005, 0.7465, 0.3493], ["Ge", 0.2525, 0.5039, 0.348], ["Ge", 0.5075, 0.2601, 0.345], ["Ge", 0.7642, 0.0101, 0.3438], ["Ge", 0.5051, 0.7489, 0.3461], ["Ge", 0.7576, 0.5055, 0.3511], ["Ge", 0.125, 0.125, 0.3032], ["Ge", 0.375, 0.375, 0.3032], ["Ge", 0.125, 0.625, 0.3032], ["Ge", 0.375, 0.875, 0.3032], ["Ge", 0.625, 0.125, 0.3032], ["Ge", 0.875, 0.375, 0.3032], ["Ge", 0.625, 0.625, 0.3032], ["Ge", 0.875, 0.875, 0.3032], ["Ge", 0.0, 0.0, 0.2599], ["Ge", 0.25, 0.25, 0.2599], ["Ge", 0.0, 0.5, 0.2599], ["Ge", 0.25, 0.75, 0.2599], ["Ge", 0.5, 0.0, 0.2599], ["Ge", 0.75, 0.25, 0.2599], ["Ge", 0.5, 0.5, 0.2599], ["Ge", 0.75, 0.75, 0.2599], ["Ge", 0.125, 0.375, 0.2166], ["Ge", 0.375, 0.125, 0.2166], ["Ge", 0.125, 0.875, 0.2166], ["Ge", 0.375, 0.625, 0.2166], ["Ge", 0.625, 0.375, 0.2166], ["Ge", 0.875, 0.125, 0.2166], ["Ge", 0.625, 0.875, 0.2166], ["Ge", 0.875, 0.625, 0.2166], ["Ge", 0.0, 0.25, 0.1733], ["Ge", 0.25, 0.0, 0.1733], ["Ge", 0.0, 0.75, 0.1733], ["Ge", 0.25, 0.5, 0.1733], ["Ge", 0.5, 0.25, 0.1733], ["Ge", 0.75, 0.0, 0.1733], ["Ge", 0.5, 0.75, 0.1733], ["Ge", 0.75, 0.5, 0.1733], ["Ge", 0.125, 0.125, 0.1299], ["Ge", 0.375, 0.375, 0.1299], ["Ge", 0.125, 0.625, 0.1299], ["Ge", 0.375, 0.875, 0.1299], ["Ge", 0.625, 0.125, 0.1299], ["Ge", 0.875, 0.375, 0.1299], ["Ge", 0.625, 0.625, 0.1299], ["Ge", 0.875, 0.875, 0.1299], ["Ge", 0.0044, 0.9961, 0.0851], ["Ge", 0.2517, 0.2524, 0.0867], ["Ge", 0.0015, 0.5006, 0.088], ["Ge", 0.2396, 0.7668, 0.0858], ["Ge", 0.4942, 0.0044, 0.0839], ["Ge", 0.7442, 0.2514, 0.0847], ["Ge", 0.5004, 0.4983, 0.084], ["Ge", 0.7614, 0.7425, 0.0896], ["Ge", 0.1304, 0.3857, 0.0451], ["Ge", 0.3733, 0.1417, 0.0389], ["Ge", 0.1212, 0.8852, 0.0319], ["Ge", 0.3567, 0.6313, 0.0462], ["Ge", 0.6061, 0.356, 0.037], ["Ge", 0.8829, 0.1268, 0.0446], ["Ge", 0.6517, 0.8828, 0.0503], ["Ge", 0.8886, 0.6301, 0.0432], ["Ge", 0.9984, 0.2615, 0.0044], ["Ge", 0.2076, 0.0689, 0.9919], ["Ge", 0.0045, 0.7363, 0.9836], ["Ge", 0.1873, 0.5664, 0.0045], ["Ge", 0.4559, 0.2455, 0.9731], ["Ge", 0.7942, 0.971, 0.0025], ["Ge", 0.5794, 0.7324, 0.0071], ["Ge", 0.748, 0.5029, 0.0078], ["B", 0.3679, 0.932, 0.7411], ["O", 0.6827, 0.0446, 0.9734], ["N", 0.2633, 0.2135, 0.4825], ["N", 0.0779, 0.5787, 0.625], ["Si", 0.3537, 0.9469, 0.9196], ["B", 0.0073, 0.7482, 0.8906], ["O", 0.498, 0.4604, 0.9616], ["B", 0.9645, 0.1085, 0.7558], ["Si", 0.3998, 0.3834, 0.6492], ["N", 0.5032, 0.7885, 0.516], ["O", 0.4306, 0.4491, 0.7516], ["O", 0.3512, 0.4813, 0.6154], ["Si", 0.8176, 0.8192, 0.926], ["N", 0.7615, 0.5745, 0.8337], ["B", 0.5367, 0.1324, 0.5409], ["N", 0.4219, 0.7264, 0.0036], ["B", 0.3813, 0.7002, 0.7415], ["O", 0.2976, 0.7749, 0.6449], ["O", 0.4896, 0.9707, 0.9334], ["B", 0.8977, 0.8926, 0.8486], ["O", 0.1091, 0.3507, 0.8232], ["N", 0.6173, 0.1333, 0.5746], ["O", 0.2987, 0.3568, 0.6821], ["N", 0.8495, 0.0485, 0.7556], ["Si", 0.5303, 0.0879, 0.7709], ["Si", 0.0723, 0.7653, 0.8088], ["O", 0.7582, 0.8355, 0.7611], ["B", 0.1601, 0.0047, 0.7221], ["O", 0.1174, 0.0426, 0.4614], ["Si", 0.2067, 0.3997, 0.8547], ["Si", 0.874, 0.9468, 0.5135], ["O", 0.0221, 0.2391, 0.5721], ["B", 0.3108, 0.7172, 0.817], ["N", 0.7941, 0.9583, 0.8348], ["Si", 0.4394, 0.596, 0.8779], ["Si", 0.7702, 0.4313, 0.6253], ["O", 0.2762, 0.0431, 0.9446], ["N", 0.6844, 0.9452, 0.7016], ["Si", 0.0075, 0.0965, 0.5683], ["B", 0.5677, 0.7051, 0.4881], ["Si", 0.2864, 0.1515, 0.7646], ["Si", 0.0448, 0.9359, 0.6523], ["N", 0.8641, 0.9172, 0.4612], ["O", 0.4327, 0.624, 0.713], ["N", 0.0076, 0.6836, 0.5701], ["N", 0.351, 0.462, 0.5206], ["Si", 0.9729, 0.6858, 0.6218], ["O", 0.2075, 0.2977, 0.8908], ["N", 0.9215, 0.8435, 0.8882], ["N", 0.1971, 0.5015, 0.7502], ["N", 0.7323, 0.2457, 0.4834], ["Si", 0.5835, 0.2125, 0.6195], ["Si", 0.4478, 0.9252, 0.4992], ["Si", 0.8418, 0.9261, 0.7846], ["B", 0.6502, 0.575, 0.8375], ["N", 0.0736, 0.0019, 0.6069], ["N", 0.659, 0.334, 0.6343], ["B", 0.0454, 0.7897, 0.5512], ["B", 0.9534, 0.3986, 0.966], ["Si", 0.3203, 0.5061, 0.7786], ["Si", 0.3651, 0.4612, 0.943], ["N", 0.4402, 0.2658, 0.6171], ["O", 0.1589, 0.8294, 0.5572], ["N", 0.4905, 0.6503, 0.9237], ["B", 0.0973, 0.4766, 0.649], ["O", 0.2752, 0.6883, 0.4858], ["N", 0.28, 0.0226, 0.7386], ["Si", 0.6029, 0.9704, 0.6588], ["N", 0.5102, 0.4392, 0.6808], ["N", 0.7397, 0.4825, 0.6747], ["O", 0.5369, 0.5751, 0.8421], ["Si", 0.2093, 0.0771, 0.4983], ["N", 0.8632, 0.3874, 0.8197], ["Si", 0.0774, 0.5924, 0.7262], ["O", 0.9886, 0.2161, 0.6523], ["O", 0.7524, 0.95, 0.5395], ["B", 0.3905, 0.2608, 0.5772], ["N", 0.5213, 0.5811, 0.4844], ["B", 0.4495, 0.5503, 0.5185], ["O", 0.3806, 0.4702, 0.8929], ["B", 0.7172, 0.8301, 0.7202], ["N", 0.356, 0.6554, 0.7823], ["Si", 0.0097, 0.3046, 0.6146], ["Si", 0.6859, 0.0466, 0.8499], ["O", 0.312, 0.4391, 0.8226], ["N", 0.9029, 0.5043, 0.8849], ["N", 0.3429, 0.8142, 0.7269], ["O", 0.7911, 0.1617, 0.6855], ["O", 0.6922, 0.8798, 0.9187], ["O", 0.9342, 0.0712, 0.5246], ["O", 0.67, 0.7368, 0.4703], ["B", 0.0944, 0.5982, 0.5821], ["N", 0.3211, 0.9539, 0.8701], ["O", 0.1499, 0.5152, 0.8758], ["O", 0.2068, 0.1449, 0.807], ["O", 0.6292, 0.143, 0.7416], ["Si", 0.8847, 0.1176, 0.6511], ["B", 0.9052, 0.3026, 0.7995], ["N", 0.6417, 0.6081, 0.9833], ["N", 0.8784, 0.8579, 0.9726], ["N", 0.3088, 0.3345, 0.9618], ["B", 0.4617, 0.5062, 0.7163], ["O", 0.7912, 0.6813, 0.9262], ["N", 0.4484, 0.2284, 0.5392], ["Si", 0.2222, 0.5663, 0.5049], ["N", 0.1518, 0.0734, 0.5444], ["Si", 0.3745, 0.6986, 0.9542], ["Si", 0.7302, 0.0263, 0.5819], ["B", 0.5749, 0.5559, 0.9453], ["Si", 0.2855, 0.4541, 0.5729], ["N", 0.8349, 0.6534, 0.6346], ["N", 0.6676, 0.9225, 0.6146], ["N", 0.9722, 0.2191, 0.7799], ["Si", 0.6283, 0.0073, 0.9287], ["N", 0.2017, 0.2666, 0.7467], ["N", 0.4389, 0.8888, 0.4479], ["N", 0.0307, 0.6773, 0.9278], ["N", 0.8526, 0.093, 0.6008], ["N", 0.281, 0.5788, 0.9576], ["Si", 0.7971, 0.5411, 0.9201], ["O", 0.3142, 0.8172, 0.9374], ["Si", 0.3932, 0.8599, 0.6233], ["N", 0.7094, 0.7222, 0.7008], ["B", 0.7495, 0.6384, 0.6017], ["B", 0.4816, 0.7324, 0.5548], ["O", 0.3133, 0.9735, 0.5055], ["N", 0.1565, 0.9264, 0.6868], ["Si", 0.1881, 0.9619, 0.5757], ["O", 0.4689, 0.9206, 0.6594], ["N", 0.0842, 0.4609, 0.6912], ["B", 0.6222, 0.8152, 0.5976], ["O", 0.5301, 0.0371, 0.5134], ["O", 0.7226, 0.5259, 0.5905], ["O", 0.1571, 0.6865, 0.7], ["N", 0.0601, 0.4149, 0.9426], ["O", 0.0587, 0.7101, 0.8554], ["Si", 0.3698, 0.3066, 0.5022], ["N", 0.6589, 0.1047, 0.8932], ["O", 0.3196, 0.9548, 0.5956], ["O", 0.3445, 0.6827, 0.8558], ["O", 0.1281, 0.5139, 0.4741], ["Si", 0.2356, 0.7983, 0.6894], ["O", 0.965, 0.8475, 0.5285], ["O", 0.4532, 0.6147, 0.5538], ["Si", 0.0404, 0.5302, 0.9067], ["Si", 0.1734, 0.3015, 0.9397], ["N", 0.9109, 0.3911, 0.4709], ["N", 0.4147, 0.3513, 0.4535], ["N", 0.8492, 0.4673, 0.9638], ["O", 0.0617, 0.675, 0.7719], ["O", 0.9316, 0.6135, 0.7115], ["N", 0.1821, 0.5499, 0.5558], ["O", 0.6592, 0.504, 0.9169], ["O", 0.4232, 0.1803, 0.7745], ["O", 0.28, 0.3103, 0.569], ["O", 0.5951, 0.0686, 0.8141], ["O", 0.4764, 0.9598, 0.7581], ["N", 0.223, 0.8152, 0.8147], ["O", 0.5877, 0.1125, 0.6548], ["B", 0.8233, 0.3193, 0.4778], ["B", 0.8477, 0.4877, 0.8438], ["Si", 0.196, 0.3875, 0.7158], ["N", 0.9643, 0.8713, 0.8108], ["Si", 0.7409, 0.0747, 0.7207], ["Si", 0.8046, 0.6194, 0.6866], ["O", 0.0123, 0.8017, 0.6442], ["O", 0.1274, 0.38, 0.6237], ["O", 0.9319, 0.9977, 0.6721], ["N", 0.4957, 0.7928, 0.5932], ["B", 0.2648, 0.8957, 0.843], ["N", 0.0652, 0.0612, 0.7399], ["B", 0.6301, 0.4191, 0.6685], ["N", 0.1127, 0.1897, 0.9704], ["O", 0.8988, 0.3934, 0.6113], ["O", 0.6942, 0.7287, 0.5817], ["Si", 0.1177, 0.2474, 0.7899]]}, "structure_after_r2scan": {"lattice_angstrom": [[11.361, 0.0, 0.0], [0.0, 11.361, 0.0], [0.0, 0.0, 32.785]], "sites_fractional": [["Ge", 0.9788, 0.9857, 0.433], ["Ge", 0.2766, 0.2631, 0.4286], ["Ge", 0.9933, 0.4717, 0.4394], ["Ge", 0.2987, 0.7741, 0.4385], ["Ge", 0.5068, 0.0014, 0.4175], ["Ge", 0.6736, 0.1767, 0.4366], ["Ge", 0.4871, 0.4831, 0.4381], ["Ge", 0.7617, 0.7926, 0.4362], ["Ge", 0.1234, 0.372, 0.3903], ["Ge", 0.3717, 0.1272, 0.3827], ["Ge", 0.1257, 0.8647, 0.3938], ["Ge", 0.3807, 0.6215, 0.3906], ["Ge", 0.6306, 0.37, 0.3937], ["Ge", 0.8651, 0.1326, 0.3924], ["Ge", 0.6382, 0.8745, 0.382], ["Ge", 0.8798, 0.6282, 0.3998], ["Ge", 0.9981, 0.2475, 0.3474], ["Ge", 0.2426, 0.9934, 0.3469], ["Ge", 0.9997, 0.7433, 0.3494], ["Ge", 0.248, 0.501, 0.3478], ["Ge", 0.5047, 0.2571, 0.3459], ["Ge", 0.7599, 0.0074, 0.3441], ["Ge", 0.501, 0.7468, 0.3461], ["Ge", 0.7535, 0.5031, 0.3509], ["Ge", 0.125, 0.125, 0.3032], ["Ge", 0.375, 0.375, 0.3032], ["Ge", 0.125, 0.625, 0.3032], ["Ge", 0.375, 0.875, 0.3032], ["Ge", 0.625, 0.125, 0.3032], ["Ge", 0.875, 0.375, 0.3032], ["Ge", 0.625, 0.625, 0.3032], ["Ge", 0.875, 0.875, 0.3032], ["Ge", 0.0, 0.0, 0.2599], ["Ge", 0.25, 0.25, 0.2599], ["Ge", 0.0, 0.5, 0.2599], ["Ge", 0.25, 0.75, 0.2599], ["Ge", 0.5, 0.0, 0.2599], ["Ge", 0.75, 0.25, 0.2599], ["Ge", 0.5, 0.5, 0.2599], ["Ge", 0.75, 0.75, 0.2599], ["Ge", 0.125, 0.375, 0.2166], ["Ge", 0.375, 0.125, 0.2166], ["Ge", 0.125, 0.875, 0.2166], ["Ge", 0.375, 0.625, 0.2166], ["Ge", 0.625, 0.375, 0.2166], ["Ge", 0.875, 0.125, 0.2166], ["Ge", 0.625, 0.875, 0.2166], ["Ge", 0.875, 0.625, 0.2166], ["Ge", 0.0, 0.25, 0.1733], ["Ge", 0.25, 0.0, 0.1733], ["Ge", 0.0, 0.75, 0.1733], ["Ge", 0.25, 0.5, 0.1733], ["Ge", 0.5, 0.25, 0.1733], ["Ge", 0.75, 0.0, 0.1733], ["Ge", 0.5, 0.75, 0.1733], ["Ge", 0.75, 0.5, 0.1733], ["Ge", 0.125, 0.125, 0.1299], ["Ge", 0.375, 0.375, 0.1299], ["Ge", 0.125, 0.625, 0.1299], ["Ge", 0.375, 0.875, 0.1299], ["Ge", 0.625, 0.125, 0.1299], ["Ge", 0.875, 0.375, 0.1299], ["Ge", 0.625, 0.625, 0.1299], ["Ge", 0.875, 0.875, 0.1299], ["Ge", 0.0045, 0.9912, 0.0847], ["Ge", 0.2527, 0.2501, 0.087], ["Ge", 0.9952, 0.5066, 0.088], ["Ge", 0.2369, 0.7638, 0.0854], ["Ge", 0.4907, 0.0061, 0.0836], ["Ge", 0.7441, 0.2497, 0.0857], ["Ge", 0.5075, 0.4924, 0.0857], ["Ge", 0.7606, 0.743, 0.0894], ["Ge", 0.1058, 0.3649, 0.0491], ["Ge", 0.377, 0.1489, 0.0365], ["Ge", 0.1185, 0.8808, 0.0293], ["Ge", 0.3625, 0.6242, 0.0502], ["Ge", 0.5978, 0.3411, 0.0386], ["Ge", 0.8731, 0.1166, 0.0455], ["Ge", 0.6401, 0.8765, 0.0508], ["Ge", 0.8751, 0.6233, 0.0406], ["Ge", 0.9777, 0.2535, 0.0035], ["Ge", 0.1983, 0.0737, 0.9927], ["Ge", 0.9764, 0.7442, 0.982], ["Ge", 0.227, 0.5039, 0.0113], ["Ge", 0.4367, 0.2517, 0.9659], ["Ge", 0.7738, 0.9687, 0.0026], ["Ge", 0.5661, 0.724, 0.0079], ["Ge", 0.7305, 0.4924, 0.0094], ["B", 0.3372, 0.9293, 0.7414], ["O", 0.6633, 0.0416, 0.9733], ["N", 0.2453, 0.2148, 0.4817], ["N", 0.0482, 0.5748, 0.6243], ["Si", 0.3319, 0.9425, 0.9207], ["B", 0.9794, 0.7418, 0.89], ["O", 0.474, 0.4472, 0.9609], ["B", 0.936, 0.1033, 0.7549], ["Si", 0.3706, 0.3811, 0.6496], ["N", 0.4836, 0.7901, 0.5161], ["O", 0.4034, 0.4458, 0.7518], ["O", 0.3235, 0.4807, 0.616], ["Si", 0.7913, 0.8134, 0.9256], ["N", 0.7348, 0.5302, 0.8302], ["B", 0.5118, 0.1361, 0.5405], ["N", 0.4069, 0.7225, 0.0057], ["B", 0.3518, 0.6973, 0.742], ["O", 0.2703, 0.7703, 0.6446], ["O", 0.4671, 0.9638, 0.9358], ["B", 0.8679, 0.8865, 0.8481], ["O", 0.077, 0.351, 0.8229], ["N", 0.5891, 0.1339, 0.5749], ["O", 0.269, 0.3519, 0.6824], ["N", 0.8251, 0.0377, 0.7532], ["Si", 0.5011, 0.0853, 0.771], ["Si", 0.0443, 0.7597, 0.8088], ["O", 0.7194, 0.8348, 0.7618], ["B", 0.1346, 0.0059, 0.719], ["O", 0.0999, 0.0447, 0.4607], ["Si", 0.1775, 0.3968, 0.854], ["Si", 0.8463, 0.9496, 0.5133], ["O", 0.9952, 0.2393, 0.5714], ["B", 0.2833, 0.7143, 0.8179], ["N", 0.7651, 0.9554, 0.8346], ["Si", 0.4188, 0.5993, 0.8781], ["Si", 0.7413, 0.4282, 0.6256], ["O", 0.2587, 0.0446, 0.9443], ["N", 0.6543, 0.9406, 0.7003], ["Si", 0.9855, 0.0969, 0.5671], ["B", 0.5489, 0.7071, 0.4883], ["Si", 0.2574, 0.149, 0.765], ["Si", 0.0175, 0.9329, 0.6502], ["N", 0.8466, 0.9181, 0.4609], ["O", 0.4034, 0.6217, 0.7133], ["N", 0.9802, 0.6797, 0.5692], ["N", 0.3289, 0.4652, 0.5199], ["Si", 0.9452, 0.683, 0.6208], ["O", 0.1839, 0.2943, 0.8899], ["N", 0.8926, 0.8365, 0.8874], ["N", 0.1705, 0.4953, 0.7499], ["N", 0.7203, 0.2393, 0.4834], ["Si", 0.5539, 0.2118, 0.6196], ["Si", 0.428, 0.927, 0.4992], ["Si", 0.8111, 0.9203, 0.7847], ["B", 0.6276, 0.5543, 0.8368], ["N", 0.047, 0.9982, 0.6049], ["N", 0.6305, 0.3322, 0.6345], ["B", 0.0113, 0.7874, 0.55], ["B", 0.9312, 0.3915, 0.9659], ["Si", 0.2937, 0.503, 0.7787], ["Si", 0.3428, 0.464, 0.9404], ["N", 0.4108, 0.2645, 0.6171], ["O", 0.1249, 0.83, 0.5523], ["N", 0.465, 0.6425, 0.9263], ["B", 0.0687, 0.4737, 0.6484], ["O", 0.2573, 0.6902, 0.4853], ["N", 0.2494, 0.0217, 0.7382], ["Si", 0.5729, 0.9693, 0.6574], ["N", 0.4811, 0.4371, 0.6809], ["N", 0.711, 0.4822, 0.6745], ["O", 0.5183, 0.5834, 0.8432], ["Si", 0.1903, 0.0793, 0.4979], ["N", 0.8269, 0.3338, 0.8352], ["Si", 0.0504, 0.5891, 0.7263], ["O", 0.9629, 0.2118, 0.6515], ["O", 0.722, 0.959, 0.5373], ["B", 0.3649, 0.2635, 0.5767], ["N", 0.5025, 0.5825, 0.4847], ["B", 0.4289, 0.5516, 0.5181], ["O", 0.3588, 0.4722, 0.8913], ["B", 0.6861, 0.8296, 0.7203], ["N", 0.3265, 0.6522, 0.7828], ["Si", 0.9822, 0.3024, 0.6144], ["Si", 0.6556, 0.043, 0.85], ["O", 0.2832, 0.4335, 0.8222], ["N", 0.8773, 0.4992, 0.8857], ["N", 0.3125, 0.8119, 0.7275], ["O", 0.7646, 0.1572, 0.685], ["O", 0.6657, 0.8736, 0.9195], ["O", 0.9136, 0.0704, 0.5234], ["O", 0.6517, 0.7379, 0.4703], ["B", 0.0678, 0.596, 0.5814], ["N", 0.2996, 0.9471, 0.8712], ["O", 0.1252, 0.5116, 0.8767], ["O", 0.1794, 0.143, 0.8078], ["O", 0.6021, 0.1361, 0.7413], ["Si", 0.8576, 0.1151, 0.65], ["B", 0.8694, 0.2651, 0.8086], ["N", 0.6185, 0.5932, 0.9852], ["N", 0.8545, 0.8558, 0.9715], ["N", 0.2835, 0.3384, 0.9605], ["B", 0.4332, 0.5038, 0.7165], ["O", 0.7646, 0.6755, 0.9278], ["N", 0.4267, 0.234, 0.539], ["Si", 0.2024, 0.5689, 0.5048], ["N", 0.1307, 0.0751, 0.5438], ["Si", 0.3534, 0.6972, 0.9576], ["Si", 0.7022, 0.028, 0.5812], ["B", 0.5541, 0.5463, 0.9466], ["Si", 0.2617, 0.4565, 0.5725], ["N", 0.8052, 0.6571, 0.635], ["N", 0.6417, 0.9221, 0.6137], ["N", 0.9441, 0.2015, 0.7834], ["Si", 0.6045, 0.0017, 0.9296], ["N", 0.1645, 0.2601, 0.7465], ["N", 0.4222, 0.8872, 0.4479], ["N", 0.0049, 0.6738, 0.9278], ["N", 0.8254, 0.0926, 0.5999], ["N", 0.2586, 0.5757, 0.9615], ["Si", 0.7738, 0.535, 0.9213], ["O", 0.2916, 0.814, 0.9402], ["Si", 0.3653, 0.855, 0.6224], ["N", 0.6842, 0.7184, 0.7026], ["B", 0.7216, 0.6378, 0.6013], ["B", 0.4598, 0.7324, 0.5545], ["O", 0.2919, 0.9729, 0.5042], ["N", 0.1287, 0.9238, 0.6857], ["Si", 0.1603, 0.9578, 0.5734], ["O", 0.4391, 0.9196, 0.6583], ["N", 0.056, 0.4597, 0.6908], ["B", 0.597, 0.815, 0.5968], ["O", 0.506, 0.0433, 0.5117], ["O", 0.6973, 0.5248, 0.5908], ["O", 0.1284, 0.6839, 0.6999], ["N", 0.0363, 0.4097, 0.9424], ["O", 0.0283, 0.702, 0.8547], ["Si", 0.3485, 0.3101, 0.5021], ["N", 0.6294, 0.0991, 0.8937], ["O", 0.2906, 0.945, 0.5934], ["O", 0.3215, 0.6825, 0.8565], ["O", 0.1112, 0.5181, 0.4726], ["Si", 0.2087, 0.7942, 0.6891], ["O", 0.9217, 0.8434, 0.5316], ["O", 0.4325, 0.6147, 0.5535], ["Si", 0.0141, 0.5261, 0.9072], ["Si", 0.148, 0.2991, 0.9386], ["N", 0.8969, 0.3864, 0.4687], ["N", 0.3983, 0.3538, 0.4536], ["N", 0.8272, 0.4601, 0.9643], ["O", 0.0357, 0.6689, 0.7719], ["O", 0.9034, 0.6102, 0.7117], ["N", 0.1595, 0.553, 0.5553], ["O", 0.6356, 0.4985, 0.9173], ["O", 0.3941, 0.1791, 0.7737], ["O", 0.255, 0.3132, 0.5676], ["O", 0.5665, 0.0693, 0.8142], ["O", 0.4449, 0.9576, 0.7589], ["N", 0.1938, 0.811, 0.8162], ["O", 0.5592, 0.1113, 0.6549], ["B", 0.8112, 0.3137, 0.4766], ["B", 0.8168, 0.4518, 0.8483], ["Si", 0.1651, 0.383, 0.7152], ["N", 0.9335, 0.8639, 0.81], ["Si", 0.7129, 0.0697, 0.7196], ["Si", 0.7789, 0.6151, 0.6864], ["O", 0.9888, 0.7981, 0.6427], ["O", 0.0998, 0.3768, 0.6238], ["O", 0.9042, 0.9934, 0.6703], ["N", 0.4709, 0.7915, 0.593], ["B", 0.2372, 0.8894, 0.8452], ["N", 0.036, 0.0698, 0.7332], ["B", 0.6009, 0.4179, 0.6685], ["N", 0.0948, 0.1869, 0.9702], ["O", 0.8701, 0.3898, 0.612], ["O", 0.6682, 0.7276, 0.5806], ["Si", 0.0865, 0.2436, 0.7916]]}, "definitions": "The barrier for holes is the channel's valence edge less the insulator's, and that for electrons is the insulator's conduction edge less the channel's. By our own rule, the glass's valence edge passes over one filled level for every 20 anions, which in oxides usually puts it 0.2 to 0.7 eV under the highest, and with nitrogen can put it further. Its conduction edge passes over up to as many empty levels that are spread over fewer than ten atoms.", "notes_on_the_results": {"why_null": "Most of this design's stacks have no gap, so charge can cross their interfaces and pin the line-up. The mean barriers are left null, as are those of each stack with no gap."}, "run_times": ["r²SCAN and HSE06 on the channel's crystal in our DFT code (8 atoms): 44 s on 16 vCPUs (Intel Xeon).", "melt, quench and vibrations of the glass with PET-MAD, 6 runs (134 atoms): 2,565 to 3,136 s each on 4 vCPUs (AMD EPYC).", "r²SCAN relaxation of the glass in our DFT code, 6 runs (134 atoms): 119 to 272 s each on 16 vCPUs (AMD EPYC).", "levels of the glass in our DFT code, once with HSE06 and twice with dielectric-dependent PBE0, 6 runs (134 atoms): 158 to 208 s each on 16 vCPUs (AMD EPYC).", "melt and quench of the insulator on the channel with PET-MAD, 10 runs (264 atoms): 632 to 1,518 s each on 16 vCPUs (AMD EPYC, Intel Xeon).", "r²SCAN relaxation of the stack in our DFT code, 10 runs (264 atoms): 298 to 759 s each on 16 vCPUs (AMD EPYC, Intel Xeon)."]}